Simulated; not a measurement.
{"formula": "Nd3FeGaSe7", "space_group": "P6_3", "property": "a calculation that gave no result", "of": {"calculation": "the dielectric response"}, "method": {"name": "the dielectric response, for the crystal as relaxed in r²SCAN", "program": "our DFT code"}, "notes": ["Perturbation theory here doesn't take r²SCAN with spin. So this calculation moves atoms for the vibrations and the Born charges, and takes the electronic permittivity from HSE06, or failing that from PBEsol. It also repeats the whole in PBEsol, for comparison.", "The remaining notes are on the crystal's structure and ground state.", "Nd is calculated as trivalent, with its 4f electrons held in the core, so their moment and levels are left out. Its PAW file is pslibrary's, regenerated with an added f projector that was set by agreement with VASP.", "r²SCAN can choose the wrong magnetic order, or give one to a crystal that really has none."], "caution": "The crystal's structure or ground state is in some doubt; see the notes after the results.", "structure": {"cell": {"a": 10.313, "c": 6.507}, "sites": [["Nd", "6c", 0.158, 0.3762, 0], ["Fe", "2a", 0, 0, 0.319], ["Ga", "2b", "1/3", "2/3", 0.4186], ["Se", "2b", "1/3", "2/3", 0.7847], ["Se", "6c", 0.088, 0.5654, 0.2718], ["Se", "6c", 0.1019, 0.2365, 0.5787]], "relaxed_in": "r²SCAN", "starting_structure": "a measured one from the Crystallography Open Database"}, "ground_state": {"method": "r²SCAN", "program": "our DFT code", "energy_above_hull_meV_per_atom": 4, "magnetic_order_without_4f_moments": "antiferromagnetic", "kind_of_order_is_decided_in_this_method": false}, "notes_on_the_results": {"notes": ["It was stopped before it finished.", "The remaining notes are on the crystal's structure and ground state.", "The magnetic order is undecided, since the states that were compared may fill their orbitals differently.", "A distortion to a lower symmetry strains the crystal by up to 0.5% and shifts atoms by up to 0.04 Å, which is averaged out in the structure that is given.", "Without a U, the gap in r²SCAN of a compound with moments on an open d shell can be several times too narrow."]}, "run_times": {"this_calculation": ["Our DFT code, r²SCAN finite-difference Γ-point phonons with their ground state, unfinished (24 atoms, 45 k-points, spin-polarised): 5.0 h on 16 vCPUs (Intel Xeon)."]}}